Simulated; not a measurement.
{"material": "Al on AlN(10-10)", "family": "contacts to nitride semiconductors", "design": {"semiconductor": "AlN", "face": "(10-10)", "contact": "Al"}, "name": "Al on AlN(10-10)", "semiconductor": "AlN", "semiconductor_face": "(10-10)", "contact": "Al", "contact_structure": "fcc", "contact_space_group": "Fm-3m", "spin": "none, so any magnetic order is left out", "terminating_element": null, "segregated_element": null, "method": "Periodic cells of alternating semiconductor and contact, each with two interfaces and its own orientation of the contact, which takes the strain. The learned potential PET-MAD chose each cell's endings and arrangement. Our DFT code then relaxed all but the semiconductor's middle in r²SCAN (PAW, 480 eV). A barrier joins r²SCAN's Fermi level to the bulk's HSE06 band edges through the electrostatic potential in that middle, with spin–orbit coupling in the valence edge. It and the interface energy are means of the cell's two interfaces. The interface energy is against the bulk semiconductor and the strained contact, whose strain energy is the learned potential's, at the chemical potentials given, which are in the middle of any range that is left free, and against the pure element for any added atoms. That with no reservoir has each cell at the potentials that favour it least, of those that the two crystals allow. A relaxation has settled once its forces are under 0.12 eV/Å and the next step promises under 0.03 eV, or once they are under 0.35 eV/Å and two steps have gained under 0.03 eV.", "check_against_measurements": {"summary": "This method failed its comparison with measurements on such contacts. Against published electron barriers of 13 contacts on GaN and AlN, it was 1.16 eV off (root mean square), though studies of n-type and p-type layers differ by more than that among themselves. Within one study, the difference between two contacts was 1.00 eV off, which is worse than the 0.42 eV of predicting none. AlGaN₂, BN, most compounds and interface energies are unchecked. That comparison came before the search was made to favour stoichiometric faces, and a rerun of most of its cases was still worse than predicting none. The calculated gaps of GaN and AlN are 3.15 and 5.61 eV, against a measured 3.43 (Liu et al., MRS Proceedings) and 6.02 (Physical Review B 82, 075208, 2010). So these values are this method's, and aren't known to be a real contact's.", "properties": {}}, "notes": ["every interface is clean and at 0 K; the search lets the outer 3 to 4 Å of each crystal mix, which for a reactive metal can take up most or all of the contact, as that may be only 11 Å thick", "the search is short and can miss the lowest arrangement, and the barriers have no image lowering or band bending", "the k-mesh is shifted to leave out the zone's centre, so states at a band's very edge aren't sampled; a negative barrier means that the Fermi level lies in the band, and its size is rough", "VASP supplied the band edges' small steps from the k-mesh to the true extrema, and the spin–orbit shift", "in choosing the cells, any more or less N than a stoichiometric face has was priced at whichever end of the semiconductor's range of chemical potentials favours it least"], "electron_barrier_eV": 2.28, "hole_barrier_eV": 3.33, "hse06_band_gap_eV": 5.61, "interface_energy_J_per_m2": 1.74, "interface_energy_with_no_reservoir_J_per_m2": 1.74, "values_are": "means over the cells", "cells_without_a_result": 0, "barrier_standard_error_eV": 0.19, "barrier_standard_error_is": "from the 0.27 eV by which such a contact's cells usually scatter", "chemical_potentials_against_the_elements_eV": {"Al": 0.0, "N": -3.26}, "cells": [{"contact_face": "(311)", "contact_strains_percent": [-1.6, -5.0], "area_angstrom2": 61.8, "formula": "Al118N72", "electron_barrier_eV": 2.15, "hole_barrier_eV": 3.46, "interface_energy_J_per_m2": 1.81, "k_mesh": [4, 4, 1], "largest_force_eV_per_angstrom": 0.11, "relaxation_settled": true, "thickest_mixed_layer_angstrom": 0.0, "contact_atoms": 48, "contact_atoms_over_3.6_angstrom_from_the_semiconductors": 31, "structure_from_the_learned_potential": {"lattice_angstrom": [[-6.212, 0.0, 0.0], [-3.106, -9.947, 0.0], [2.029, 0.859, 37.103]], "species": ["Al", "Al", "Al", "Al", "Al", "Al", "Al", "Al", "Al", "Al", "Al", "Al", "Al", "Al", "Al", "N", "Al", "Al", "Al", "N", "N", "N", "Al", "N", "Al", "N", "N", "Al", "Al", "N", "Al", "N", "N", "Al", "Al", "Al", "N", "N", "Al", "N", "N", "N", "N", "Al", "Al", "Al", "Al", "Al", "N", "Al", "N", "Al", "N", "Al", "N", "Al", "N", "Al", "N", "Al", "N", "Al", "N", "Al", "N", "Al", "N", "Al", "N", "Al", "N", "Al", "N", "Al", "N", "Al", "N", "Al", "N", "Al", "N", "Al", "N", "Al", "N", "Al", "N", "Al", "N", "Al", "N", "Al", "N", "Al", "N", "Al", "N", "Al", "N", "Al", "N", "Al", "N", "Al", "N", "Al", "N", "Al", "N", "Al", "N", "Al", "N", "Al", "N", "Al", "N", "Al", "N", "Al", "N", "Al", "N", "Al", "N", "Al", "N", "Al", "Al", "Al", "Al", "N", "N", "N", "N", "Al", "N", "N", "Al", "Al", "N", "Al", "N", "Al", "Al", "N", "Al", "Al", "N", "N", "N", "N", "Al", "Al", "N", "N", "N", "Al", "Al", "Al", "Al", "Al", "Al", "Al", "Al", "Al", "Al", "Al", "Al", "Al", "Al", "Al", "Al", "Al", "Al", "Al", "Al", "Al", "Al", "Al", "Al", "Al", "Al", "Al", "Al", "Al", "Al", "Al", "Al", "Al"], "cartesian_positions_angstrom": [[-5.358, -4.187, -16.038], [-2.71, -0.178, -15.957], [-7.825, -8.158, -15.905], [-3.289, -6.001, -15.817], [-1.037, -2.225, -15.73], [-4.668, -1.819, -14.884], [-5.023, -7.788, -14.85], [-0.476, 0.011, -14.075], [-1.659, -4.601, -13.992], [-7.098, -9.379, -13.66], [-4.546, -4.588, -13.627], [-2.946, -7.24, -13.152], [-2.865, -2.237, -13.054], [-6.495, -6.809, -13.042], [-6.335, -2.504, -12.955], [-3.116, -6.879, -11.259], [-6.224, -0.031, -11.236], [-3.113, -4.99, -11.199], [-3.131, -0.005, -11.206], [-3.08, -1.9, -11.198], [-6.231, -6.809, -11.17], [-6.198, -1.921, -11.164], [-6.183, -4.932, -11.135], [-4.67, -9.348, -10.363], [-4.668, -7.457, -10.345], [-1.564, -4.37, -10.327], [-7.795, -9.351, -10.324], [-7.783, -7.46, -10.316], [-4.63, -2.48, -10.294], [-4.628, -4.363, -10.281], [-1.551, -2.484, -10.276], [-4.658, -6.874, -8.552], [-7.775, -6.868, -8.54], [-1.556, 0.011, -8.515], [-4.667, 0.004, -8.5], [-7.768, -4.979, -8.492], [-4.651, -1.888, -8.523], [-1.552, -1.886, -8.519], [-4.651, -4.981, -8.479], [-6.215, -9.348, -7.64], [-6.212, -4.379, -7.632], [-3.114, -9.351, -7.634], [-3.101, -4.376, -7.621], [-6.214, -7.453, -7.626], [-3.112, -7.457, -7.619], [-6.207, -2.477, -7.612], [-3.103, -2.476, -7.604], [-3.104, -4.964, -5.811], [-3.107, -6.861, -5.842], [-6.212, -4.962, -5.815], [-6.212, -6.86, -5.846], [-3.107, -9.934, -5.818], [-6.211, -1.886, -5.837], [-6.211, -9.931, -5.82], [-3.106, -1.882, -5.834], [-4.659, -7.446, -4.931], [-4.659, -9.345, -4.931], [-7.765, -7.446, -4.931], [-7.765, -9.345, -4.931], [-1.553, -2.472, -4.931], [-1.553, -4.371, -4.931], [-4.659, -2.472, -4.931], [-4.659, -4.371, -4.931], [-1.553, -4.959, -3.138], [-7.765, -6.858, -3.138], [-4.659, -4.959, -3.138], [-4.659, -6.858, -3.138], [-7.765, -9.932, -3.138], [-4.659, -1.885, -3.138], [-4.659, -9.932, -3.138], [-1.553, -1.885, -3.138], [-3.106, -7.446, -2.242], [-3.106, -9.345, -2.242], [-6.212, -7.446, -2.242], [-6.212, -9.345, -2.242], [-6.212, -2.472, -2.242], [-6.212, -4.371, -2.242], [-3.106, -2.472, -2.242], [-3.106, -4.371, -2.242], [-6.212, -4.959, -0.448], [-6.212, -6.858, -0.448], [-3.106, -4.959, -0.448], [-3.106, -6.858, -0.448], [-6.212, -9.932, -0.448], [-3.106, -1.885, -0.448], [-3.106, -9.932, -0.448], [-6.212, -1.885, -0.448], [-7.765, -7.446, 0.448], [-7.765, -9.345, 0.448], [-4.659, -7.446, 0.448], [-4.659, -9.345, 0.448], [-4.659, -2.472, 0.448], [-4.659, -4.371, 0.448], [-1.553, -2.472, 0.448], [-1.553, -4.371, 0.448], [-4.659, -4.959, 2.242], [-4.659, -6.858, 2.242], [-1.553, -4.959, 2.242], [-7.765, -6.858, 2.242], [-4.659, -9.932, 2.242], [-1.553, -1.885, 2.242], [-7.765, -9.932, 2.242], [-4.659, -1.885, 2.242], [-6.212, -7.446, 3.138], [-6.212, -9.345, 3.138], [-3.106, -7.446, 3.138], [-3.106, -9.345, 3.138], [-3.106, -2.472, 3.138], [-3.106, -4.371, 3.138], [-6.212, -2.472, 3.138], [-6.212, -4.371, 3.138], [-3.106, -4.959, 4.931], [-3.106, -6.858, 4.931], [-6.212, -4.959, 4.931], [-6.212, -6.858, 4.931], [-3.106, -9.932, 4.931], [-6.212, -1.885, 4.931], [-6.212, -9.932, 4.931], [-3.106, -1.885, 4.931], [-4.658, -7.447, 5.82], [-4.659, -9.345, 5.84], [-7.764, -7.445, 5.816], [-7.765, -9.342, 5.83], [-1.551, -2.472, 5.818], [-1.554, -4.37, 5.842], [-4.661, -2.477, 5.813], [-4.659, -4.375, 5.843], [-4.658, 0.008, 7.596], [-7.766, -4.962, 7.617], [-1.554, 0.012, 7.615], [-4.657, -4.968, 7.621], [-4.665, -1.891, 7.625], [-7.76, -6.856, 7.631], [-1.55, -1.889, 7.639], [-4.655, -6.865, 7.642], [-3.114, -2.492, 8.482], [-6.224, -9.346, 8.516], [-3.094, -9.352, 8.517], [-6.215, -7.456, 8.503], [-3.093, -7.454, 8.502], [-6.212, -4.375, 8.536], [-6.207, -2.484, 8.51], [-3.107, -4.383, 8.544], [-6.184, -0.0, 10.278], [-3.135, 0.004, 10.283], [-3.135, -1.882, 10.282], [-6.223, -4.962, 10.304], [-3.098, -4.967, 10.33], [-3.076, -6.853, 10.334], [-6.213, -6.855, 10.343], [-6.196, -1.891, 10.371], [-4.662, -9.362, 11.087], [-4.64, -7.479, 11.157], [-1.598, -2.464, 11.16], [-1.549, -4.347, 11.209], [-4.667, -4.396, 11.22], [-7.766, -9.342, 11.225], [-7.755, -7.456, 11.241], [-4.63, -2.504, 11.236], [-4.491, -9.845, 12.875], [-4.928, -5.05, 12.981], [-7.612, -4.429, 13.123], [-7.927, -9.743, 13.114], [-3.062, -1.978, 13.642], [-3.911, -7.41, 13.808], [-7.408, -6.978, 14.162], [-5.266, -3.261, 14.899], [-5.921, -9.138, 14.922], [-3.217, -5.13, 14.991], [-0.72, -1.204, 15.014], [-3.222, -8.717, 16.125], [-2.637, -2.789, 16.181], [-5.188, -6.784, 16.116], [-4.541, -0.855, 16.167], [-7.062, -4.89, 16.167], [-2.704, -6.413, 17.486], [-2.017, -0.409, 17.402], [-4.531, -4.404, 17.384], [-7.02, -8.371, 17.365], [-6.418, -2.486, 17.472], [-2.052, -4.073, 18.721], [-4.538, -8.047, 18.672], [-3.898, -2.045, 18.629], [-6.36, -5.998, 18.638], [-5.737, -0.068, 18.687], [-1.399, -1.692, 19.899], [-3.917, -5.703, 19.954], [-6.411, -9.641, 19.888], [-5.734, -3.646, 19.98], [-8.172, -7.612, 19.864]]}, "structure_relaxed_in_r2scan": {"lattice_angstrom": [[-6.212, 0.0, 0.0], [-3.106, -9.947, 0.0], [2.294, 0.863, 37.418]], "species": ["Al", "Al", "Al", "Al", "Al", "Al", "Al", "Al", "Al", "Al", "Al", "Al", "Al", "Al", "Al", "N", "Al", "Al", "Al", "N", "N", "N", "Al", "N", "Al", "N", "N", "Al", "Al", "N", "Al", "N", "N", "Al", "Al", "Al", "N", "N", "Al", "N", "N", "N", "N", "Al", "Al", "Al", "Al", "Al", "N", "Al", "N", "Al", "N", "Al", "N", "Al", "N", "Al", "N", "Al", "N", "Al", "N", "Al", "N", "Al", "N", "Al", "N", "Al", "N", "Al", "N", "Al", "N", "Al", "N", "Al", "N", "Al", "N", "Al", "N", "Al", "N", "Al", "N", "Al", "N", "Al", "N", "Al", "N", "Al", "N", "Al", "N", "Al", "N", "Al", "N", "Al", "N", "Al", "N", "Al", "N", "Al", "N", "Al", "N", "Al", "N", "Al", "N", "Al", "N", "Al", "N", "Al", "N", "Al", "N", "Al", "N", "Al", "N", "Al", "Al", "Al", "Al", "N", "N", "N", "N", "Al", "N", "N", "Al", "Al", "N", "Al", "N", "Al", "Al", "N", "Al", "Al", "N", "N", "N", "N", "Al", "Al", "N", "N", "N", "Al", "Al", "Al", "Al", "Al", "Al", "Al", "Al", "Al", "Al", "Al", "Al", "Al", "Al", "Al", "Al", "Al", "Al", "Al", "Al", "Al", "Al", "Al", "Al", "Al", "Al", "Al", "Al", "Al", "Al", "Al", "Al", "Al"], "cartesian_positions_angstrom": [[-5.465, -4.124, -16.172], [-2.726, -0.184, -16.11], [-8.101, -8.233, -15.858], [-3.228, -5.841, -15.919], [-1.283, -2.354, -15.46], [-4.675, -1.837, -14.921], [-4.928, -7.735, -14.947], [-0.429, 0.077, -14.037], [-1.65, -4.645, -13.831], [-6.931, -9.44, -13.736], [-4.56, -4.609, -13.72], [-2.961, -7.171, -13.151], [-2.955, -2.303, -13.01], [-6.421, -6.854, -13.048], [-6.272, -2.499, -12.924], [-3.104, -6.853, -11.252], [-6.227, 0.001, -11.284], [-3.092, -4.951, -11.245], [-3.121, 0.016, -11.234], [-3.083, -1.885, -11.175], [-6.217, -6.788, -11.178], [-6.197, -1.902, -11.138], [-6.197, -4.894, -11.187], [-4.669, -9.334, -10.351], [-4.658, -7.439, -10.36], [-1.557, -4.362, -10.289], [-7.788, -9.342, -10.334], [-7.773, -7.446, -10.336], [-4.633, -2.478, -10.29], [-4.626, -4.362, -10.29], [-1.547, -2.478, -10.273], [-4.654, -6.867, -8.543], [-7.77, -6.866, -8.533], [-1.555, 0.022, -8.535], [-4.666, 0.016, -8.528], [-7.764, -4.972, -8.506], [-4.649, -1.88, -8.508], [-1.551, -1.875, -8.501], [-4.648, -4.972, -8.507], [-6.214, -9.344, -7.635], [-6.206, -4.375, -7.623], [-3.11, -9.346, -7.63], [-3.101, -4.372, -7.612], [-6.21, -7.448, -7.636], [-3.108, -7.451, -7.63], [-6.206, -2.472, -7.616], [-3.102, -2.472, -7.609], [-3.105, -4.962, -5.823], [-3.107, -6.86, -5.834], [-6.211, -4.961, -5.827], [-6.211, -6.86, -5.838], [-3.107, -9.932, -5.831], [-6.211, -1.884, -5.827], [-6.212, -9.93, -5.833], [-3.106, -1.881, -5.824], [-4.659, -7.446, -4.931], [-4.659, -9.345, -4.931], [-7.765, -7.446, -4.931], [-7.765, -9.345, -4.931], [-1.553, -2.472, -4.931], [-1.553, -4.371, -4.931], [-4.659, -2.472, -4.931], [-4.659, -4.371, -4.931], [-1.553, -4.959, -3.138], [-7.765, -6.858, -3.138], [-4.659, -4.959, -3.138], [-4.659, -6.858, -3.138], [-7.765, -9.932, -3.138], [-4.659, -1.885, -3.138], [-4.659, -9.932, -3.138], [-1.553, -1.885, -3.138], [-3.106, -7.446, -2.242], [-3.106, -9.345, -2.242], [-6.212, -7.446, -2.242], [-6.212, -9.345, -2.242], [-6.212, -2.472, -2.242], [-6.212, -4.371, -2.242], [-3.106, -2.472, -2.242], [-3.106, -4.371, -2.242], [-6.212, -4.959, -0.448], [-6.212, -6.858, -0.448], [-3.106, -4.959, -0.448], [-3.106, -6.858, -0.448], [-6.212, -9.932, -0.448], [-3.106, -1.885, -0.448], [-3.106, -9.932, -0.448], [-6.212, -1.885, -0.448], [-7.765, -7.446, 0.448], [-7.765, -9.345, 0.448], [-4.659, -7.446, 0.448], [-4.659, -9.345, 0.448], [-4.659, -2.472, 0.448], [-4.659, -4.371, 0.448], [-1.553, -2.472, 0.448], [-1.553, -4.371, 0.448], [-4.659, -4.959, 2.242], [-4.659, -6.858, 2.242], [-1.553, -4.959, 2.242], [-7.765, -6.858, 2.242], [-4.659, -9.932, 2.242], [-1.553, -1.885, 2.242], [-7.765, -9.932, 2.242], [-4.659, -1.885, 2.242], [-6.212, -7.446, 3.138], [-6.212, -9.345, 3.138], [-3.106, -7.446, 3.138], [-3.106, -9.345, 3.138], [-3.106, -2.472, 3.138], [-3.106, -4.371, 3.138], [-6.212, -2.472, 3.138], [-6.212, -4.371, 3.138], [-3.106, -4.959, 4.931], [-3.106, -6.858, 4.931], [-6.212, -4.959, 4.931], [-6.212, -6.858, 4.931], [-3.106, -9.932, 4.931], [-6.212, -1.885, 4.931], [-6.212, -9.932, 4.931], [-3.106, -1.885, 4.931], [-4.66, -7.446, 5.832], [-4.66, -9.345, 5.829], [-7.766, -7.444, 5.827], [-7.766, -9.342, 5.819], [-1.552, -2.472, 5.829], [-1.554, -4.37, 5.833], [-4.663, -2.477, 5.823], [-4.66, -4.374, 5.834], [-4.67, 0.012, 7.6], [-7.776, -4.958, 7.625], [-1.565, 0.016, 7.619], [-4.668, -4.964, 7.628], [-4.679, -1.887, 7.616], [-7.772, -6.853, 7.624], [-1.559, -1.886, 7.628], [-4.668, -6.861, 7.635], [-3.125, -2.485, 8.493], [-6.235, -9.337, 8.496], [-3.108, -9.343, 8.499], [-6.228, -7.445, 8.525], [-3.106, -7.442, 8.526], [-6.222, -4.372, 8.525], [-6.22, -2.478, 8.534], [-3.117, -4.378, 8.529], [-6.209, 0.009, 10.276], [-3.16, 0.01, 10.276], [-3.151, -1.873, 10.26], [-6.241, -4.952, 10.316], [-3.116, -4.953, 10.339], [-3.103, -6.842, 10.332], [-6.236, -6.849, 10.336], [-6.221, -1.881, 10.359], [-4.688, -9.342, 11.066], [-4.667, -7.453, 11.191], [-1.623, -2.433, 11.197], [-1.569, -4.324, 11.195], [-4.682, -4.36, 11.206], [-7.793, -9.338, 11.198], [-7.781, -7.441, 11.29], [-4.644, -2.461, 11.264], [-4.564, -9.842, 12.845], [-4.938, -4.952, 12.983], [-7.63, -4.408, 13.104], [-7.918, -9.83, 13.063], [-3.063, -1.97, 13.605], [-4.09, -7.351, 13.799], [-7.459, -7.003, 14.035], [-5.266, -3.259, 14.955], [-5.975, -9.093, 14.936], [-3.17, -5.132, 14.99], [-0.605, -1.117, 14.941], [-2.838, -8.581, 15.867], [-2.478, -2.784, 16.148], [-5.032, -6.827, 16.305], [-4.444, -0.88, 16.213], [-6.978, -4.97, 16.271], [-2.648, -6.451, 17.633], [-1.822, -0.308, 17.339], [-4.392, -4.377, 17.454], [-6.893, -8.362, 17.534], [-6.336, -2.477, 17.536], [-1.966, -4.063, 18.842], [-4.5, -8.078, 18.934], [-3.694, -1.947, 18.631], [-6.223, -5.94, 18.803], [-5.649, -0.029, 18.71], [-1.294, -1.616, 20.008], [-3.904, -5.663, 20.26], [-6.468, -9.691, 20.234], [-5.53, -3.487, 19.981], [-8.087, -7.533, 19.97]]}}, {"contact_face": "(111)", "contact_strains_percent": [6.5, -6.6], "area_angstrom2": 61.8, "formula": "Al124N72", "electron_barrier_eV": 2.4, "hole_barrier_eV": 3.2, "interface_energy_J_per_m2": 1.67, "k_mesh": [4, 4, 1], "largest_force_eV_per_angstrom": 0.098, "relaxation_settled": true, "thickest_mixed_layer_angstrom": 0.0, "contact_atoms": 53, "contact_atoms_over_3.6_angstrom_from_the_semiconductors": 36, "structure_from_the_learned_potential": {"lattice_angstrom": [[6.212, 4.974, 0.0], [-6.212, 4.974, 0.0], [-0.117, 4.628, 38.712]], "species": ["Al", "Al", "Al", "Al", "Al", "Al", "Al", "Al", "Al", "Al", "Al", "Al", "Al", "Al", "Al", "Al", "Al", "N", "Al", "N", "Al", "Al", "N", "Al", "N", "N", "Al", "N", "N", "N", "Al", "Al", "Al", "N", "N", "N", "N", "Al", "Al", "Al", "Al", "N", "N", "N", "N", "Al", "Al", "Al", "Al", "Al", "N", "Al", "N", "Al", "N", "Al", "N", "Al", "N", "Al", "N", "Al", "N", "Al", "N", "Al", "N", "Al", "N", "Al", "N", "Al", "N", "Al", "N", "Al", "N", "Al", "N", "Al", "N", "Al", "N", "Al", "N", "Al", "N", "Al", "N", "Al", "N", "Al", "N", "Al", "N", "Al", "N", "Al", "N", "Al", "N", "Al", "N", "Al", "N", "Al", "N", "Al", "N", "Al", "N", "Al", "N", "Al", "N", "Al", "N", "Al", "N", "Al", "N", "Al", "N", "Al", "N", "Al", "N", "Al", "N", "Al", "Al", "Al", "Al", "N", "N", "N", "N", "Al", "Al", "Al", "Al", "N", "N", "N", "N", "Al", "Al", "Al", "N", "Al", "N", "N", "N", "Al", "N", "N", "Al", "Al", "N", "Al", "N", "Al", "Al", "Al", "Al", "Al", "Al", "Al", "Al", "Al", "Al", "Al", "Al", "Al", "Al", "Al", "Al", "Al", "Al", "Al", "Al", "Al", "Al", "Al", "Al", "Al", "Al", "Al", "Al", "Al", "Al", "Al", "Al", "Al", "Al", "Al"], "cartesian_positions_angstrom": [[4.122, 5.39, -16.08], [1.469, 6.569, -15.974], [-3.379, 5.948, -15.907], [-0.516, 4.814, -15.911], [0.66, 9.173, -15.877], [2.143, 3.68, -15.79], [0.058, 2.001, -15.758], [-2.645, 3.205, -15.729], [-1.457, 7.678, -15.182], [-1.854, 5.23, -13.698], [-4.786, 5.464, -13.628], [1.446, 5.324, -13.637], [4.765, 5.504, -13.597], [2.924, 2.785, -13.117], [-0.009, 2.906, -13.107], [0.231, 7.825, -13.094], [-3.152, 2.665, -13.058], [3.1, 3.088, -11.234], [3.111, 4.979, -11.2], [0.003, 8.056, -11.21], [-3.108, 4.956, -11.189], [0.0, 4.973, -11.185], [-0.01, 3.089, -11.195], [-0.003, 9.939, -11.173], [-3.113, 3.073, -11.184], [-1.554, 5.582, -10.326], [-1.558, 7.47, -10.338], [-4.657, 5.579, -10.319], [1.556, 5.575, -10.314], [4.659, 5.576, -10.309], [1.55, 2.496, -10.319], [-1.554, 2.489, -10.306], [1.548, 7.46, -10.298], [-1.556, 8.052, -8.548], [1.554, 3.079, -8.538], [-1.554, 3.084, -8.531], [1.55, 8.057, -8.528], [-1.553, 4.977, -8.497], [1.554, 4.971, -8.492], [-4.659, 4.976, -8.492], [4.656, 4.971, -8.491], [-0.0, 5.57, -7.631], [-3.106, 5.571, -7.631], [-0.002, 0.597, -7.629], [3.105, 5.571, -7.628], [-3.105, 7.468, -7.62], [-0.005, 7.468, -7.618], [-0.0, 2.496, -7.617], [3.106, 7.469, -7.613], [0.0, 4.986, -5.816], [0.001, 3.088, -5.84], [-3.105, 4.986, -5.816], [-3.106, 3.089, -5.838], [3.106, 4.985, -5.815], [3.106, 3.087, -5.842], [0.0, 0.012, -5.815], [-0.002, 8.061, -5.841], [-1.553, 2.501, -4.931], [4.659, 5.576, -4.931], [1.553, 7.475, -4.931], [1.553, 5.576, -4.931], [1.553, 2.501, -4.931], [-4.659, 5.576, -4.931], [-1.553, 7.475, -4.931], [-1.553, 5.576, -4.931], [1.553, 4.988, -3.138], [1.553, 3.089, -3.138], [-1.553, 4.988, -3.138], [-1.553, 3.089, -3.138], [4.659, 4.988, -3.138], [-1.553, 8.062, -3.138], [-4.659, 4.988, -3.138], [1.553, 8.062, -3.138], [0.0, 2.501, -2.242], [0.0, 0.602, -2.242], [-3.106, 2.501, -2.242], [3.106, 5.576, -2.242], [3.106, 2.501, -2.242], [-3.106, 5.576, -2.242], [0.0, 7.475, -2.242], [0.0, 5.576, -2.242], [3.106, 4.988, -0.448], [3.106, 3.089, -0.448], [0.0, 4.988, -0.448], [0.0, 3.089, -0.448], [0.0, 0.014, -0.448], [0.0, 8.062, -0.448], [-3.106, 4.988, -0.448], [-3.106, 3.089, -0.448], [1.553, 2.501, 0.448], [-4.659, 5.576, 0.448], [-1.553, 2.501, 0.448], [4.659, 5.576, 0.448], [-1.553, 7.475, 0.448], [-1.553, 5.576, 0.448], [1.553, 7.475, 0.448], [1.553, 5.576, 0.448], [4.659, 4.988, 2.242], [-1.553, 8.062, 2.242], [1.553, 4.988, 2.242], [1.553, 3.089, 2.242], [-4.659, 4.988, 2.242], [1.553, 8.062, 2.242], [-1.553, 4.988, 2.242], [-1.553, 3.089, 2.242], [3.106, 2.501, 3.138], [-3.106, 5.576, 3.138], [0.0, 2.501, 3.138], [0.0, 0.602, 3.138], [0.0, 7.475, 3.138], [0.0, 5.576, 3.138], [-3.106, 2.501, 3.138], [3.106, 5.576, 3.138], [0.0, 0.014, 4.931], [0.0, 8.062, 4.931], [3.106, 4.988, 4.931], [3.106, 3.089, 4.931], [-3.106, 4.988, 4.931], [-3.106, 3.089, 4.931], [0.0, 4.988, 4.931], [0.0, 3.089, 4.931], [-1.552, 7.474, 5.815], [-1.553, 5.576, 5.839], [1.553, 2.5, 5.815], [-4.659, 5.575, 5.84], [1.553, 7.473, 5.816], [1.554, 5.576, 5.84], [-1.553, 2.5, 5.816], [4.658, 5.576, 5.841], [-1.552, 4.983, 7.615], [-4.658, 4.983, 7.616], [1.557, 4.983, 7.618], [4.658, 4.983, 7.619], [-1.551, 8.059, 7.628], [1.553, 3.085, 7.628], [1.554, 8.059, 7.63], [-1.554, 3.085, 7.631], [-3.104, 7.463, 8.491], [0.0, 2.489, 8.491], [0.002, 7.462, 8.493], [3.105, 7.462, 8.497], [0.003, 5.57, 8.531], [-3.104, 5.57, 8.533], [-0.001, 0.597, 8.535], [3.107, 5.57, 8.544], [0.004, 4.983, 10.307], [0.001, 9.954, 10.311], [-3.098, 4.979, 10.312], [3.102, 3.096, 10.312], [3.107, 4.984, 10.331], [-0.002, 3.091, 10.317], [-0.001, 8.068, 10.316], [-3.108, 3.09, 10.323], [1.553, 2.477, 11.178], [-1.547, 5.58, 11.189], [-4.652, 5.567, 11.195], [-1.559, 7.464, 11.18], [-1.553, 2.481, 11.188], [1.553, 5.576, 11.216], [1.55, 7.465, 11.202], [4.663, 5.571, 11.222], [1.349, 5.236, 13.083], [-4.657, 5.205, 13.075], [-1.446, 5.385, 13.098], [4.809, 5.283, 13.115], [3.052, 2.92, 13.584], [0.076, 2.804, 13.622], [0.029, 7.871, 13.631], [-2.83, 3.039, 13.687], [2.961, 5.433, 15.218], [-4.73, 6.084, 15.684], [-2.029, 4.879, 15.782], [-0.602, 9.37, 15.857], [0.087, 6.472, 15.915], [0.899, 3.865, 15.924], [-1.277, 2.125, 15.865], [2.051, 8.235, 15.926], [-2.579, 7.634, 16.068], [1.866, 2.561, 18.162], [3.947, 4.236, 18.277], [1.217, 5.298, 18.29], [-1.534, 6.366, 18.262], [-0.174, 0.88, 18.184], [3.252, 6.937, 18.094], [0.478, 8.076, 18.196], [-0.892, 3.67, 18.108], [-3.657, 4.784, 18.154], [2.327, 4.052, 20.594], [4.392, 5.77, 20.592], [1.604, 6.86, 20.539], [-1.141, 7.939, 20.546], [0.205, 2.446, 20.432], [-2.525, 3.499, 20.405], [-5.262, 4.623, 20.515], [-0.434, 5.166, 20.558], [-3.234, 6.331, 20.452]]}, "structure_relaxed_in_r2scan": {"lattice_angstrom": [[6.212, 4.974, 0.0], [-6.212, 4.974, 0.0], [-0.066, 4.724, 38.884]], "species": ["Al", "Al", "Al", "Al", "Al", "Al", "Al", "Al", "Al", "Al", "Al", "Al", "Al", "Al", "Al", "Al", "Al", "N", "Al", "N", "Al", "Al", "N", "Al", "N", "N", "Al", "N", "N", "N", "Al", "Al", "Al", "N", "N", "N", "N", "Al", "Al", "Al", "Al", "N", "N", "N", "N", "Al", "Al", "Al", "Al", "Al", "N", "Al", "N", "Al", "N", "Al", "N", "Al", "N", "Al", "N", "Al", "N", "Al", "N", "Al", "N", "Al", "N", "Al", "N", "Al", "N", "Al", "N", "Al", "N", "Al", "N", "Al", "N", "Al", "N", "Al", "N", "Al", "N", "Al", "N", "Al", "N", "Al", "N", "Al", "N", "Al", "N", "Al", "N", "Al", "N", "Al", "N", "Al", "N", "Al", "N", "Al", "N", "Al", "N", "Al", "N", "Al", "N", "Al", "N", "Al", "N", "Al", "N", "Al", "N", "Al", "N", "Al", "N", "Al", "N", "Al", "Al", "Al", "Al", "N", "N", "N", "N", "Al", "Al", "Al", "Al", "N", "N", "N", "N", "Al", "Al", "Al", "N", "Al", "N", "N", "N", "Al", "N", "N", "Al", "Al", "N", "Al", "N", "Al", "Al", "Al", "Al", "Al", "Al", "Al", "Al", "Al", "Al", "Al", "Al", "Al", "Al", "Al", "Al", "Al", "Al", "Al", "Al", "Al", "Al", "Al", "Al", "Al", "Al", "Al", "Al", "Al", "Al", "Al", "Al", "Al", "Al", "Al"], "cartesian_positions_angstrom": [[4.09, 5.386, -16.129], [1.449, 6.535, -16.003], [-3.38, 5.954, -15.934], [-0.5, 4.741, -15.915], [0.688, 9.146, -15.854], [2.127, 3.683, -15.759], [0.041, 1.962, -15.75], [-2.691, 3.219, -15.71], [-1.455, 7.682, -15.143], [-1.859, 5.212, -13.707], [-4.74, 5.491, -13.623], [1.386, 5.375, -13.625], [4.766, 5.446, -13.625], [2.917, 2.88, -13.108], [-0.036, 2.906, -13.103], [0.24, 7.912, -13.099], [-3.123, 2.743, -13.036], [3.101, 3.117, -11.222], [3.114, 5.02, -11.236], [0.007, 8.084, -11.208], [-3.101, 4.976, -11.227], [0.006, 5.004, -11.232], [-0.012, 3.104, -11.193], [-0.003, 9.985, -11.215], [-3.11, 3.086, -11.154], [-1.549, 5.595, -10.319], [-1.555, 7.486, -10.355], [-4.65, 5.592, -10.308], [1.557, 5.587, -10.299], [4.66, 5.587, -10.29], [1.552, 2.51, -10.335], [-1.55, 2.5, -10.309], [1.545, 7.473, -10.307], [-1.554, 8.06, -8.536], [1.554, 3.089, -8.527], [-1.551, 3.095, -8.513], [1.549, 8.067, -8.512], [-1.55, 4.992, -8.522], [1.556, 4.984, -8.514], [-4.657, 4.989, -8.516], [4.658, 4.982, -8.51], [0.001, 5.577, -7.621], [-3.103, 5.577, -7.622], [0.001, 0.604, -7.619], [3.106, 5.577, -7.616], [-3.104, 7.475, -7.632], [-0.004, 7.476, -7.627], [0.002, 2.503, -7.625], [3.106, 7.477, -7.624], [-0.0, 4.988, -5.83], [0.001, 3.089, -5.827], [-3.105, 4.988, -5.831], [-3.106, 3.09, -5.826], [3.106, 4.987, -5.828], [3.106, 3.088, -5.831], [0.0, 0.014, -5.829], [-0.002, 8.062, -5.828], [-1.553, 2.501, -4.931], [4.659, 5.576, -4.931], [1.553, 7.475, -4.931], [1.553, 5.576, -4.931], [1.553, 2.501, -4.931], [-4.659, 5.576, -4.931], [-1.553, 7.475, -4.931], [-1.553, 5.576, -4.931], [1.553, 4.988, -3.138], [1.553, 3.089, -3.138], [-1.553, 4.988, -3.138], [-1.553, 3.089, -3.138], [4.659, 4.988, -3.138], [-1.553, 8.062, -3.138], [-4.659, 4.988, -3.138], [1.553, 8.062, -3.138], [0.0, 2.501, -2.242], [0.0, 0.602, -2.242], [-3.106, 2.501, -2.242], [3.106, 5.576, -2.242], [3.106, 2.501, -2.242], [-3.106, 5.576, -2.242], [0.0, 7.475, -2.242], [0.0, 5.576, -2.242], [3.106, 4.988, -0.448], [3.106, 3.089, -0.448], [0.0, 4.988, -0.448], [0.0, 3.089, -0.448], [0.0, 0.014, -0.448], [0.0, 8.062, -0.448], [-3.106, 4.988, -0.448], [-3.106, 3.089, -0.448], [1.553, 2.501, 0.448], [-4.659, 5.576, 0.448], [-1.553, 2.501, 0.448], [4.659, 5.576, 0.448], [-1.553, 7.475, 0.448], [-1.553, 5.576, 0.448], [1.553, 7.475, 0.448], [1.553, 5.576, 0.448], [4.659, 4.988, 2.242], [-1.553, 8.062, 2.242], [1.553, 4.988, 2.242], [1.553, 3.089, 2.242], [-4.659, 4.988, 2.242], [1.553, 8.062, 2.242], [-1.553, 4.988, 2.242], [-1.553, 3.089, 2.242], [3.106, 2.501, 3.138], [-3.106, 5.576, 3.138], [0.0, 2.501, 3.138], [0.0, 0.602, 3.138], [0.0, 7.475, 3.138], [0.0, 5.576, 3.138], [-3.106, 2.501, 3.138], [3.106, 5.576, 3.138], [0.0, 0.014, 4.931], [0.0, 8.062, 4.931], [3.106, 4.988, 4.931], [3.106, 3.089, 4.931], [-3.106, 4.988, 4.931], [-3.106, 3.089, 4.931], [0.0, 4.988, 4.931], [0.0, 3.089, 4.931], [-1.553, 7.474, 5.827], [-1.553, 5.575, 5.826], [1.553, 2.5, 5.828], [-4.659, 5.575, 5.827], [1.553, 7.473, 5.828], [1.554, 5.574, 5.828], [-1.554, 2.5, 5.829], [4.658, 5.575, 5.829], [-1.554, 4.986, 7.622], [-4.66, 4.987, 7.626], [1.556, 4.986, 7.628], [4.656, 4.987, 7.628], [-1.555, 8.062, 7.615], [1.552, 3.087, 7.618], [1.552, 8.061, 7.618], [-1.557, 3.087, 7.619], [-3.106, 7.471, 8.512], [-0.002, 2.499, 8.512], [-0.003, 7.471, 8.51], [3.103, 7.47, 8.518], [0.0, 5.575, 8.515], [-3.105, 5.574, 8.516], [-0.002, 0.604, 8.519], [3.106, 5.575, 8.531], [-0.003, 4.992, 10.315], [-0.0, 9.96, 10.32], [-3.099, 4.984, 10.318], [3.102, 3.102, 10.297], [3.104, 4.989, 10.342], [-0.005, 3.1, 10.301], [-0.006, 8.075, 10.293], [-3.111, 3.092, 10.311], [1.554, 2.501, 11.213], [-1.552, 5.603, 11.179], [-4.651, 5.58, 11.176], [-1.559, 7.499, 11.226], [-1.554, 2.506, 11.232], [1.547, 5.588, 11.202], [1.539, 7.489, 11.232], [4.662, 5.579, 11.215], [1.334, 5.278, 13.074], [-4.612, 5.274, 13.064], [-1.502, 5.344, 13.078], [4.798, 5.282, 13.105], [2.986, 2.948, 13.621], [0.048, 2.804, 13.612], [0.081, 7.891, 13.613], [-2.839, 2.994, 13.686], [2.95, 5.459, 15.192], [-4.725, 6.102, 15.664], [-1.999, 4.828, 15.752], [-0.624, 9.366, 15.819], [0.089, 6.477, 15.884], [0.895, 3.874, 15.907], [-1.269, 2.12, 15.881], [2.004, 8.302, 15.906], [-2.554, 7.615, 16.098], [1.879, 2.582, 18.177], [3.948, 4.26, 18.328], [1.22, 5.321, 18.355], [-1.52, 6.373, 18.318], [-0.172, 0.9, 18.239], [3.244, 6.973, 18.125], [0.473, 8.103, 18.212], [-0.881, 3.679, 18.135], [-3.653, 4.802, 18.196], [2.356, 4.102, 20.725], [4.424, 5.789, 20.695], [1.635, 6.894, 20.652], [-1.102, 7.961, 20.661], [0.239, 2.472, 20.539], [-2.487, 3.528, 20.493], [-5.222, 4.644, 20.635], [-0.404, 5.193, 20.706], [-3.219, 6.378, 20.545]]}}], "run_times": ["structure search with the learned potential PET-MAD, 2 runs (190 to 196 atoms): 953 to 970 s each on 16 vCPUs (AMD EPYC).", "r²SCAN relaxation in our DFT code, 2 runs (190 to 196 atoms): 130 to 140 s each on 16 vCPUs (AMD EPYC).", "r²SCAN single point in our DFT code (190 atoms): 526 s on 16 vCPUs (Intel Xeon).", "r²SCAN single point in our DFT code (196 atoms): 153 s on 16 vCPUs (Intel Xeon)."]}